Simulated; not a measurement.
{"material": "amorphous Al₀.₈Si₀.₂O₁.₆ on Si₃Ge", "family": "amorphous insulators on silicon, germanium and other cubic channels", "design": {"channel": "Si3Ge", "host": "Al", "guest": "Si", "share": 0.2, "nitrogen": 0}, "what": "one cell of amorphous Al₀.₈Si₀.₂O₁.₆", "formula": "Al36O72Si9", "method": "Quenched from the melt with the learned potential PET-MAD, which also gave the vibrations, and relaxed with its cell in r²SCAN (our DFT code). The gap with vibrations is from one snapshot, so its difference from the gap at rest is noisy. A gap is at Γ. It passes over one filled level for every 20 anions, and up to as many empty ones that are spread over fewer than ten atoms. Our DFT code is version 0.2.0, and VASP is version 6.6.1, in our patched build r10. PET-MAD gives forces in two ways, as the gradient of its energy and by a quicker direct prediction, which needn't agree with it. This cell was quenched with the gradient, and the glasses in the method's own check against measurements with the direct forces. The optical permittivity is from r²SCAN in VASP.", "check_against_measurements": {"summary": "This method failed its check, against internal photoemission from one group on 12 channels and photoemission from seven groups on silicon. Between channels, a change in the insulator's conduction edge over the channel's valence edge was 0.68 eV off (root mean square), where 0.5 was allowed and predicting no change gives 0.70. A change of insulator was 0.69 eV off for electrons, against 0.64, and 0.87 for holes, against 0.92. Without silica, both were about twice as far off as predicting no change. Against internal photoemission, the conduction edges of insulators other than silica lay 0.5 eV too low on silicon, on average, and 0.5 eV too high on germanium. Barriers for holes were 0.7 eV too high on average, and Al₂O₃'s and HfO₂'s on silicon 0.9 to 2.3 eV too high. Nine of the alloy channels weren't compared, SiGe among them. The channel's gap, which the barrier for electrons subtracts, is unchecked, as are the density, the permittivity and the bonds.", "properties": {}}, "caveats": ["By our own rule, a cell is partly crystallised if its cations' strongest Bragg peak is over half a perfect crystal's. Glassy ones have 0.15 to 0.4 of it, and some lie between.", "The hybrid's gaps of these glasses can miss those of real films by about 2 eV either way. Silica's is 9.9 eV against a measured 8.9 (Afanas'ev and Stesmans, 2000)."], "quench_ps": 14.1, "partly_crystallised": false, "density_g_cm3": 2.522, "optical_permittivity_zz": 2.4, "gap_ev": {"r2scan": 4.199, "hse06": 5.312, "dielectric_dependent_pbe0": 7.732, "dielectric_dependent_pbe0_with_vibrations": 7.494}, "cations": {"Al": {"anions_around": 4.222, "median_bond_angstrom": 1.793}, "Si": {"anions_around": 4.0, "median_bond_angstrom": 1.63}}, "largest_force_left_ev_angstrom": 0.024, "structure_from_learned_potential": {"lattice_angstrom": [[11.652, 0.0, 0.0], [0.0, 11.652, 0.0], [0.0, 0.0, 11.652]], "sites_fractional": [["O", 0.2136, 0.9147, 0.8487], ["O", 0.846, 0.3936, 0.4569], ["O", 0.3089, 0.3666, 0.554], ["O", 0.2361, 0.1343, 0.5121], ["Al", 0.1856, 0.8845, 0.3194], ["Al", 0.7785, 0.0575, 0.5062], ["Al", 0.2697, 0.7887, 0.7975], ["Al", 0.5433, 0.6224, 0.4925], ["O", 0.2152, 0.2859, 0.3288], ["O", 0.928, 0.43, 0.8482], ["O", 0.7696, 0.7579, 0.2447], ["Al", 0.7646, 0.8136, 0.1106], ["Si", 0.351, 0.4904, 0.6099], ["O", 0.4234, 0.7743, 0.8213], ["Al", 0.8336, 0.3605, 0.1782], ["Al", 0.5306, 0.1923, 0.4377], ["Al", 0.3978, 0.6816, 0.9407], ["O", 0.1284, 0.4767, 0.3575], ["O", 0.0429, 0.8705, 0.2676], ["Al", 0.7661, 0.7746, 0.3867], ["O", 0.6303, 0.75, 0.4548], ["Al", 0.5217, 0.8921, 0.8239], ["O", 0.0734, 0.0302, 0.4084], ["Al", 0.5227, 0.8515, 0.4888], ["O", 0.4156, 0.1573, 0.3475], ["O", 0.8364, 0.6458, 0.4472], ["Al", 0.5144, 0.5041, 0.7917], ["Si", 0.3651, 0.8001, 0.1534], ["O", 0.4309, 0.6891, 0.0922], ["O", 0.4638, 0.5435, 0.9389], ["O", 0.3079, 0.4994, 0.1113], ["O", 0.4799, 0.0904, 0.1462], ["O", 0.7469, 0.7026, 0.0022], ["Al", 0.8963, 0.2613, 0.4889], ["O", 0.2255, 0.7734, 0.6577], ["O", 0.4047, 0.4726, 0.3714], ["O", 0.2546, 0.6668, 0.8915], ["O", 0.779, 0.7415, 0.6398], ["O", 0.9158, 0.8218, 0.0581], ["Al", 0.0014, 0.9224, 0.1292], ["Al", 0.4242, 0.0155, 0.2795], ["Al", 0.0195, 0.4393, 0.0042], ["O", 0.7906, 0.9958, 0.6558], ["Si", 0.2267, 0.9546, 0.9801], ["O", 0.467, 0.8869, 0.1911], ["O", 0.4641, 0.9515, 0.4068], ["O", 0.506, 0.9436, 0.9577], ["O", 0.4537, 0.0108, 0.7475], ["Al", 0.9035, 0.6825, 0.9957], ["O", 0.1131, 0.9766, 0.0502], ["Al", 0.8377, 0.3115, 0.9052], ["Al", 0.7934, 0.1358, 0.7244], ["Si", 0.5336, 0.437, 0.3279], ["O", 0.9565, 0.2863, 0.2631], ["O", 0.5402, 0.4641, 0.1918], ["O", 0.3171, 0.2822, 0.0682], ["O", 0.4863, 0.53, 0.6063], ["O", 0.631, 0.0909, 0.4954], ["Al", 0.2663, 0.1497, 0.36], ["Al", 0.2083, 0.5337, 0.8357], ["O", 0.8978, 0.3531, 0.0393], ["Al", 0.2814, 0.7196, 0.5231], ["O", 0.8096, 0.1919, 0.5886], ["Al", 0.8629, 0.1619, 0.2452], ["O", 0.5815, 0.9107, 0.6171], ["O", 0.8782, 0.6554, 0.842], ["O", 0.6221, 0.53, 0.3987], ["O", 0.9196, 0.0296, 0.2027], ["Al", 0.5496, 0.0705, 0.635], ["O", 0.7537, 0.2356, 0.1846], ["O", 0.636, 0.1536, 0.7468], ["O", 0.3007, 0.8503, 0.0396], ["Al", 0.7169, 0.8682, 0.6753], ["Al", 0.7887, 0.5058, 0.3828], ["O", 0.087, 0.9925, 0.6227], ["O", 0.1121, 0.3798, 0.1254], ["Al", 0.0878, 0.3596, 0.2763], ["O", 0.8987, 0.5529, 0.6461], ["O", 0.3062, 0.0724, 0.9672], ["O", 0.461, 0.1819, 0.5761], ["O", 0.1734, 0.4266, 0.938], ["O", 0.2881, 0.1938, 0.7469], ["Al", 0.107, 0.8489, 0.5874], ["Al", 0.3199, 0.2219, 0.6085], ["Si", 0.0982, 0.0952, 0.5306], ["Al", 0.3695, 0.1062, 0.8291], ["Al", 0.2607, 0.43, 0.4042], ["Al", 0.5578, 0.9688, 0.09], ["O", 0.0319, 0.2149, 0.5382], ["O", 0.5778, 0.3171, 0.3764], ["O", 0.8708, 0.1869, 0.8349], ["Si", 0.9485, 0.5475, 0.7754], ["Al", 0.7206, 0.691, 0.8502], ["O", 0.4822, 0.1898, 0.911], ["O", 0.8068, 0.4902, 0.2381], ["Al", 0.4047, 0.1679, 0.0441], ["O", 0.1911, 0.823, 0.4586], ["O", 0.6656, 0.8337, 0.8131], ["O", 0.5214, 0.3578, 0.7682], ["O", 0.6977, 0.9423, 0.1071], ["O", 0.277, 0.7801, 0.2542], ["Al", 0.4516, 0.5301, 0.0958], ["Si", 0.2379, 0.393, 0.0637], ["O", 0.9934, 0.7559, 0.5786], ["O", 0.6875, 0.3113, 0.9095], ["O", 0.4301, 0.7307, 0.5087], ["Si", 0.8838, 0.6739, 0.5791], ["O", 0.3309, 0.5009, 0.7477], ["O", 0.0008, 0.5817, 0.0297], ["Al", 0.9471, 0.9733, 0.3454], ["Si", 0.5856, 0.2573, 0.836], ["O", 0.8274, 0.9139, 0.4292], ["O", 0.0836, 0.5685, 0.7678], ["O", 0.6317, 0.5921, 0.7911], ["O", 0.269, 0.5697, 0.5294], ["O", 0.2655, 0.015, 0.284], ["O", 0.8615, 0.1254, 0.3942]]}, "structure_after_r2scan": {"lattice_angstrom": [[11.609, -0.047, -0.001], [-0.047, 11.267, 0.008], [-0.001, 0.008, 11.961]], "sites_fractional": [["O", 0.2036, 0.9093, 0.8552], ["O", 0.8359, 0.3953, 0.4571], ["O", 0.3121, 0.3668, 0.5516], ["O", 0.2368, 0.1312, 0.5186], ["Al", 0.188, 0.862, 0.3139], ["Al", 0.7902, 0.057, 0.5174], ["Al", 0.2665, 0.7878, 0.7945], ["Al", 0.5391, 0.6282, 0.4724], ["O", 0.2026, 0.2794, 0.3289], ["O", 0.9297, 0.4267, 0.8523], ["O", 0.7857, 0.7641, 0.2476], ["Al", 0.7705, 0.8161, 0.1158], ["Si", 0.3559, 0.4959, 0.6039], ["O", 0.4185, 0.773, 0.8275], ["Al", 0.8297, 0.3659, 0.1754], ["Al", 0.5254, 0.1625, 0.4326], ["Al", 0.3864, 0.6819, 0.9478], ["O", 0.134, 0.4837, 0.3523], ["O", 0.0444, 0.8735, 0.2721], ["Al", 0.777, 0.7777, 0.3859], ["O", 0.634, 0.7561, 0.4396], ["Al", 0.5219, 0.8897, 0.8361], ["O", 0.0839, 0.0614, 0.398], ["Al", 0.5338, 0.8676, 0.4715], ["O", 0.3941, 0.1603, 0.3491], ["O", 0.8368, 0.6423, 0.448], ["Al", 0.5032, 0.5009, 0.806], ["Si", 0.365, 0.7924, 0.1531], ["O", 0.4378, 0.6854, 0.092], ["O", 0.4481, 0.5341, 0.9442], ["O", 0.3001, 0.5058, 0.1134], ["O", 0.4787, 0.0956, 0.1449], ["O", 0.7513, 0.7065, 0.004], ["Al", 0.8989, 0.2696, 0.4978], ["O", 0.2297, 0.7887, 0.6539], ["O", 0.4018, 0.4669, 0.367], ["O", 0.2482, 0.6628, 0.8863], ["O", 0.7685, 0.7306, 0.6333], ["O", 0.9198, 0.8299, 0.0603], ["Al", 0.0037, 0.9299, 0.1367], ["Al", 0.4205, 0.0254, 0.273], ["Al", 0.018, 0.4403, 0.0021], ["O", 0.789, 0.9872, 0.6619], ["Si", 0.2263, 0.9505, 0.9818], ["O", 0.4616, 0.8862, 0.1953], ["O", 0.5111, 0.9874, 0.3865], ["O", 0.5112, 0.9332, 0.9691], ["O", 0.4627, 0.0097, 0.7565], ["Al", 0.9075, 0.6907, 0.9905], ["O", 0.1202, 0.9795, 0.0599], ["Al", 0.8371, 0.308, 0.9107], ["Al", 0.8005, 0.1287, 0.732], ["Si", 0.5285, 0.4219, 0.3248], ["O", 0.9514, 0.2972, 0.2594], ["O", 0.5326, 0.4474, 0.1904], ["O", 0.3173, 0.2847, 0.0633], ["O", 0.4869, 0.5432, 0.5878], ["O", 0.646, 0.0991, 0.5122], ["Al", 0.2439, 0.1347, 0.3631], ["Al", 0.2094, 0.5256, 0.8283], ["O", 0.8934, 0.3562, 0.0405], ["Al", 0.2851, 0.7295, 0.5231], ["O", 0.8328, 0.1881, 0.603], ["Al", 0.8578, 0.1696, 0.2561], ["O", 0.5769, 0.908, 0.6087], ["O", 0.8774, 0.6575, 0.841], ["O", 0.6172, 0.5253, 0.3878], ["O", 0.9226, 0.0379, 0.2113], ["Al", 0.5586, 0.071, 0.6406], ["O", 0.7483, 0.2377, 0.1899], ["O", 0.6428, 0.1547, 0.7499], ["O", 0.3004, 0.8399, 0.0387], ["Al", 0.7069, 0.8589, 0.6727], ["Al", 0.7806, 0.5056, 0.3774], ["O", 0.0651, 0.9957, 0.6049], ["O", 0.1087, 0.3796, 0.122], ["Al", 0.086, 0.3658, 0.2721], ["O", 0.8929, 0.5424, 0.6511], ["O", 0.3107, 0.0686, 0.9637], ["O", 0.4593, 0.1643, 0.5719], ["O", 0.1726, 0.424, 0.9366], ["O", 0.2935, 0.1956, 0.7443], ["Al", 0.1009, 0.8476, 0.5836], ["Al", 0.3253, 0.2193, 0.6075], ["Si", 0.0965, 0.1093, 0.5287], ["Al", 0.3726, 0.1085, 0.8287], ["Al", 0.2595, 0.4201, 0.4004], ["Al", 0.5586, 0.9678, 0.0973], ["O", 0.0409, 0.2374, 0.5387], ["O", 0.5715, 0.2986, 0.374], ["O", 0.8696, 0.1766, 0.8474], ["Si", 0.9479, 0.5452, 0.7755], ["Al", 0.7177, 0.6888, 0.8582], ["O", 0.4849, 0.1911, 0.9111], ["O", 0.8027, 0.4975, 0.2369], ["Al", 0.407, 0.1698, 0.0399], ["O", 0.1845, 0.8225, 0.4566], ["O", 0.6625, 0.8314, 0.8109], ["O", 0.5216, 0.3556, 0.7652], ["O", 0.6991, 0.9461, 0.1164], ["O", 0.276, 0.7586, 0.2481], ["Al", 0.4472, 0.5218, 0.098], ["Si", 0.2339, 0.3956, 0.0616], ["O", 0.9902, 0.7471, 0.5858], ["O", 0.6873, 0.3165, 0.9109], ["O", 0.4284, 0.7496, 0.4802], ["Si", 0.8777, 0.6645, 0.58], ["O", 0.3395, 0.5025, 0.7421], ["O", 0.0054, 0.5884, 0.0238], ["Al", 0.9566, 0.9841, 0.3493], ["Si", 0.5892, 0.2582, 0.836], ["O", 0.8423, 0.9162, 0.4351], ["O", 0.084, 0.5632, 0.7626], ["O", 0.6234, 0.5881, 0.8073], ["O", 0.2674, 0.578, 0.5352], ["O", 0.2672, 0.9961, 0.2872], ["O", 0.8662, 0.1335, 0.4027]]}, "run_times": ["r²SCAN and HSE06 on the channel's crystal in our DFT code (8 atoms): 120 s on 16 vCPUs (Intel Xeon).", "melt and quench of the insulator on the channel with PET-MAD, 10 runs (247 atoms): 1,087 to 2,044 s each on 16 vCPUs (AMD EPYC, Intel Xeon).", "r²SCAN relaxation of the stack in our DFT code, 10 runs (247 atoms): 104 to 274 s each on 16 vCPUs (AMD EPYC, Intel Xeon).", "melt, quench and vibrations of the glass with PET-MAD, on its energy's gradient, 6 runs (117 atoms): 5,749 to 5,872 s each on 4 vCPUs (AMD EPYC).", "r²SCAN relaxation of the glass in our DFT code, 6 runs (117 atoms): 71 to 146 s each on 16 vCPUs (AMD EPYC).", "levels of the glass in our DFT code, once with HSE06 and twice with dielectric-dependent PBE0, 6 runs (117 atoms): 137 to 496 s each on 16 vCPUs (AMD EPYC, Intel Xeon)."]}